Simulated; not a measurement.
{"formula": "La5AuGe2", "space_group": "I4/mcm", "property": "magnetic ground state among collinear orders", "method": {"name": "r²SCAN", "program": "dft", "known_error": "On metals with no moment on V to Ni or in an f shell in our tests, it told rightly whether a magnet has a net moment or is an antiferromagnet in 4 of 7, gave moments to 7 of 18 that have no magnetic order, and made weak magnets' moments several times too large. Its competing phases and elements may have used any of our builds. Put on one zero, their energies agreed within 0.13 meV per atom in nine of ten, but about one magnetic run in fifty ended in another state."}, "notes": ["The moments are spins alone, and a site's is that within a sphere whose radius is about 0.4 of its atom's shortest bond.", "A label such as La2 counts that element's sites, in the structure's order.", "The values with spin–orbit coupling rest on a further run, with no atom moved and the spins started along c. All the others leave it out.", "The polarisation is averaged over about 0.1 eV."], "caution": "Some of these results are doubtful; see the notes after them.", "structure": {"cell": {"a": 8.581, "c": 12.42}, "sites": [["La", "4c", 0, 0, 0], ["La", "16l", 0.1618, 0.6618, 0.1519], ["Au", "4a", 0, 0, 0.25], ["Ge", "8h", 0.3574, 0.8574, 0]], "relaxed_in": "r²SCAN", "starting_structure": "a calculated one from the Alexandria database"}, "values": {"magnetic_order": "ferromagnetic", "kind_of_order_is_decided_in_this_method": false, "net_moment_μB_per_formula_unit": 0.67, "magnetisation_T": 0.034, "site_moments_μB": {"La2": 0.07, "Ge": -0.03}, "spin_polarisation_at_fermi_level_percent": 21, "with_spin_orbit": {"net_spin_moment_μB_per_formula_unit": 0.54}, "without_it_on_the_same_k_points": {"net_spin_moment_μB_per_formula_unit": 0.51}, "list_of_orders": [{"order": "parallel spins", "energy_meV_per_magnetic_atom": 0}, {"order": "no moments", "energy_meV_per_magnetic_atom": 12.2}]}, "ground_state": {"method": "r²SCAN", "program": "dft", "energy_above_hull_meV_per_atom": 63}, "notes_on_the_results": {"notes": ["A rougher run with slight opposed spins ended close enough in energy to parallel spins that those may not be the lowest, so the kind of order isn't decided.", "By their coarse meshes of k-points, the list's energies can be several meV off.", "The crystal's relaxation moved far from the starting structure.", "DFT often gives a metal weak moments that the real one lacks, so this one's may not be real.", "This is the lowest state found from seven collinear starts. The list's distances and energies, per magnetic atom, are from rougher runs with fewer k-points, on the structure relaxed from parallel spins. With the two compared states relaxed and with the full k-points, the best other state lies 11.8 meV per magnetic atom higher. One rougher run, whose opposed spins are slight within the atomic spheres, ended 5.5 meV per magnetic atom above parallel spins, and isn't counted among the other states. So parallel spins may lead by less or not at all. The atoms that count as magnetic here are 4/5 of the La."]}}